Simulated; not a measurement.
{"step": "Ru(C2H5)Cp(CO)2* → Ru(C2H4)Cp(CO)2* + H*", "covered_by": "(Cp)*, 3 in the cell, or 1.9 a nm²", "abbreviations": {"Cp": "cyclopentadienyl, C5H5"}, "face": "Ru(0001)", "about": "Part of a network of reactions for the thermal atomic layer deposition of Ru on itself. The slab was cut from the crystal at rev-vdW-DF2's lattice (a = 2.711, c = 4.276 Å), and is 6.4 Å thick, with its lowest 50% of atoms held. In rev-vdW-DF2's tests of this slab with Cl, CO and an adatom, a finer k-mesh than the energies' moved an energy of adsorption by up to 0.01 eV (0.5%), a wider cell (where the site was the same) by 0.01 eV (0.6%), and more held layers by 0.07 eV (3.3%), where the percentages are of those energies' mean size.", "method": "Plane-wave PAW DFT in our DFT code. rev-vdW-DF2 made the structures and vibrations, from starts that learned potentials proposed, and r²SCAN+rVV10, optB88-vdW and RPBE are single points on those structures. optB88-vdW is close kin to rev-vdW-DF2, so their agreement shows little. RPBE has no dispersion, so it binds large fragments too weakly, to the slab and to each other. A star marks what is adsorbed. Energies are electronic, with no zero-point energy unless they say so. PET-MAD ran with D3 dispersion. The slab is Ru100, with its lowest 50 atoms held, in a cell of 1.59 nm² by 25 Å, with a dipole correction. Its k-mesh is 2×2 shifted for structures and 3×3 shifted for energies, which are extrapolated from a Gaussian smearing of 0.2 eV. Each energy had a search for lower electronic states. rev-vdW-DF2's also tested for a magnet, and the other methods have spin only where it found one. In a bond or a structure the slab's atoms are marked (s) and the layer's (l), and z is from the slab's highest atom under the layer alone. Atoms count as bonded within 1.22 times the sum of their covalent radii plus 0.1 Å, and hollows of different stacking aren't told apart. Wavenumbers are with the slab held still, so by the reduced mass the stretch of a bond to one of its atoms is too low, by up to about half where that atom is much the lighter. The layer is held still too, so the stretch of a heavy atom's bond to one of its light atoms can be several times too low. The layer's copies are spectators, and whatever the equation names is added to them. Every structure has that same count, which stay whole on the slab but are arranged anew, and its energy is taken against the layer alone, as its own search arranged it, which needn't be the lowest way. What is added can squeeze the spectators into the rest of a small cell, which can cost more than on a wide face at this coverage. Only a metal atom that is added, bare or in a complex, may bond to spectators, and not if one of its ligands is their like. Any other bond to one counts as another species, and so as another step. Whether such a layer would form, or last at a process's temperature, isn't tested here. Each reactant and product is at its lowest found, in a cell of its own with the whole layer. But Ru(C2H5)Cp(CO)2* was sought by landing the free molecule, so a lower form may lie behind a barrier. A path may pass through such a form, and the values still count from the given one.", "the_layer_alone_in_rev-vdW-DF2": {"copies_by_their_bonds": {"C to 1 Ru (×5)": 3}}, "search": "The learned potential PET-MAD began 18 scans and 40 guesses with the bonds half made, tried tops in 112 further arrangements of the spectators, and refined the lowest. DFT tried 3 of its lowest paths, and a lower one may exist. Moves between sites, of the spectators too, are taken to be faster than the step.", "known_errors": ["Against 15 barriers of small molecules on Ru, Rh, Ir and NiAl, derived from measurements (three are those of functionals that match molecular beams, one of them RPBE), the mean absolute error was 0.41 eV (46% of the mean size) in rev-vdW-DF2, 0.50 (55%) in r²SCAN+rVV10, 0.35 (39%) in optB88-vdW and 0.16 (18%) in RPBE. On average rev-vdW-DF2 put the 7 from the gas 0.56 eV (77%) too low, the 5 splittings on the surface 0.29 eV (31%) too low and the 3 recombinations 0.28 eV (22%) too high. In rev-vdW-DF2, 29 differences between them of over 0.2 eV (0.87 on average) were 58% off, and 86% had the right sign. So rev-vdW-DF2 missed our pass mark (0.2 eV and 25%, with differences under 50% off and 85% right in sign). RPBE met it. Trends between faces are barely tested. No measured case had a halogen, a precursor or a large ligand, or was on Mo or a silicide.", "In all 26 whole reactions that were checked against tabulated enthalpies (of metal halides, carbonyls and RuO₄), all four methods put the way from the gaseous precursor to the film too far uphill, by a mean 1.6 to 1.9 eV a molecule (47% to 57% of the mean size). Their spread doesn't show this error, and how it's shared among the steps is unknown.", "That check is of clean faces. Among spectators only two values were checked, water's binding among O on Ru and CO's barrier to burning among O on Rh (with 0.44 of a layer, against the measured 0.5), and the mean absolute error was 0.18 eV (20% of the mean size) in rev-vdW-DF2, 0.33 (37%) in r²SCAN+rVV10, 0.18 (21%) in optB88-vdW and 0.27 (30%) in RPBE. These are too few for a pass.", "A lower arrangement may exist. A fragment that is no step's reactant has seldom had such a start.", "Of 161 random states and tops on covered faces, a search twice as long from another seed found one lower by over 0.1 eV for 29 (18%), by 1.12 eV at most, and only a higher one for 25. It found one for 1 of the 2 that had none.", "In 14 random cases with no spin in the narrower cells, VASP's r²SCAN+rVV10 gave the saddles' heights over their two ends within 0.008 eV of this program's on average (1.0% of their mean size), and 0.04 eV at worst."], "outcome": "The top is a saddle that was converged on DFT's forces, with a negative curvature along its mode. DFT relaxations from its two sides gave the structures before and after it. Those could stop at 0.05 eV/Å, so either may be a shelf and no true minimum.", "top_above_the_reactants_eV": {"covered": {"rev-vdW-DF2": 0.91, "r²SCAN+rVV10": 0.92, "optB88-vdW": 0.95, "RPBE": 1.15, "range": "0.24 eV, 24% of their mean size (0.04 eV without RPBE)"}, "clean": {"rev-vdW-DF2": 0.7, "r²SCAN+rVV10": 0.72, "optB88-vdW": 0.76, "RPBE": 0.98}}, "top_above_the_free_molecule_eV": {"covered": {"rev-vdW-DF2": -1.89, "r²SCAN+rVV10": -2.39, "optB88-vdW": -1.75, "RPBE": 1.33, "range": "3.72 eV, 202% of their mean size (0.64 eV without RPBE)", "signs": "differ, but only by RPBE's"}, "clean": {"rev-vdW-DF2": -2.11, "r²SCAN+rVV10": -2.6, "optB88-vdW": -1.88, "RPBE": 0.64}}, "rise_of_the_top_from_the_clean_face_eV": {"rev-vdW-DF2": 0.22, "r²SCAN+rVV10": 0.21, "optB88-vdW": 0.13, "RPBE": 0.68, "range": "0.55 eV, 177% of their mean size (0.09 eV without RPBE)", "signs": "agree"}, "entrance": "PET-MAD pressed the molecule through the layer onto the slab and lifted it off in several ways, and DFT relaxed only the highest point of the lowest one or two, with the height of its centre held and springs that keep its bonds from stretching far, which can raise it. A point whose layer then moved by over 0.8 Å is passed over, so the easiest way in may be lower. It lay 4.1 Å from the slab, and at -0.32 eV against the free molecule in rev-vdW-DF2. So no clear barrier over the gas was seen, but the potential may hide one further in.", "rates": {"about": "By transition-state theory, at kT/h over the highest in free energy of the top and the two sides, with no tunnelling, diffusion or count of equivalent paths. Where two fragments meet, a constant is per site, and is to be multiplied by both coverages. The adsorbate's atoms vibrate harmonically on a rigid slab, with imaginary modes and those under 50 cm⁻¹ raised to that, which understates the entropy of what is loosely bound. They leave out the layer's own vibrations and the entropy of its arrangements. The products apart have no energy here, so no rise to them is counted.", "°C": [200, 300, 400], "forward": {"rev-vdW-DF2_zero_point_change_to_the_top_eV": -0.17, "rev-vdW-DF2_prefactor_over_the_top_at_300_°C_per_s": "5.5e+12", "log10_rate_constant_per_s": {"rev-vdW-DF2": [4.8, 6.2, 7.3], "r²SCAN+rVV10": [4.7, 6.1, 7.2], "optB88-vdW": [4.4, 5.9, 7.0], "RPBE": [2.3, 4.1, 5.5], "range": [2.5, 2.1, 1.8], "range_without_RPBE": [0.4, 0.3, 0.3]}}, "from_the_gas": {"about": "Of an ideal gas that is trapped at every collision, and then either leaves or takes this step, on 15 sites a nm². It assumes a free way to where the path begins, which may be a ready hole in the layer, so the real chance may be orders of magnitude lower.", "collisions_per_site_and_s_at_10_Pa": [5100.0, 4600.0, 4300.0], "log10_chance_per_collision_if_the_way_in_is_free": {"rev-vdW-DF2": [0.0, 0.0, 0.0], "r²SCAN+rVV10": [0.0, 0.0, 0.0], "optB88-vdW": [0.0, 0.0, 0.0], "RPBE": [-19.5, -17.2, -15.6], "range": [19.5, 17.2, 15.6], "range_without_RPBE": [0.0, 0.0, 0.0]}}}, "in_rev-vdW-DF2": {"apart": {"Ru(C2H5)Cp(CO)2*": "Ru to 3 Ru; C to 3 Ru (×2); O to 1 Ru (×2)", "H*": "H to 3 Ru"}, "along_the_path": {"before": {"eV_against_the_top_on_the_structures_mesh": -0.76, "parting_C5–H6_Å": 1.11, "bonded": "Ru to 3 Ru; C to 3 Ru; O to 1 Ru; C to 1 Ru"}, "top": {"eV_against_the_top_on_the_structures_mesh": 0.0, "parting_C5–H6_Å": 1.55, "bonded": "Ru to 2 Ru; C to 1 Ru (×2); H to 2 Ru; C to 3 Ru; O to 1 Ru"}, "after": {"eV_against_the_top_on_the_structures_mesh": -0.29, "parting_C5–H6_Å": 2.29, "bonded": "Ru to 2 Ru; C to 1 Ru; H to 3 Ru; C to 3 Ru; O to 1 Ru (×2); C to 2 Ru"}}, "at_the_top": {"bonds_to_the_slab_Å": {"Ru1–Ru(s)": [2.79, 2.79], "C5–Ru(s)": [2.34], "H6–Ru(s)": [1.74, 2.0], "C19–Ru(s)": [2.04, 2.24, 2.28], "O20–Ru(s)": [2.16], "C21–Ru(s)": [1.93]}, "own_bonds_Å": {"Ru1–C2": 2.2, "C2–C5": 1.51, "Ru1–C9": 2.36, "Ru1–C11": 2.25, "C9–C11": 1.43, "Ru1–C13": 2.21, "C11–C13": 1.43, "Ru1–C15": 2.24, "C13–C15": 1.44, "Ru1–C17": 2.34, "C9–C17": 1.42, "C15–C17": 1.43, "Ru1–C19": 2.05, "C19–O20": 1.28, "Ru1–C21": 2.14, "C21–O22": 1.21}, "bader_charge_e": -1.1, "bader_charges_e": {"Ru1": 0.66, "C2": -0.12, "C5": -0.15, "C9": -0.1, "C11": -0.09, "C13": -0.1, "C15": -0.09, "C17": -0.08, "C19": 0.31, "O20": -1.08, "C21": 0.65, "O22": -1.15}, "work_function_eV": {"the_layer_alone": 3.97, "with_it": 3.83}, "wavenumbers_cm-1": "851i 52 55 61 89 115 132 144 164 195 224 252 274 297 302 319 332 339 346 348 372 452 464 473 551 557 573 576 727 747 764 802 808 811 824 883 886 952 983 994 1000 1021 1038 1042 1110 1118 1197 1238 1279 1339 1345 1395 1402 1404 1410 1529 1644 2896 2922 2965 3034 3110 3136 3144 3153 3164", "to_the_nearest_spectators_Å": ["H18–H(l) 2.01", "H7–H(l) 2.03", "H10–H(l) 2.32"], "structure_Å": "Ru1 0.00 0.00 2.42; C2 -1.17 -1.76 3.03; H3 -0.46 -2.61 3.03; H4 -1.43 -1.55 4.08; C5 -2.45 -2.11 2.30; H6 -1.69 -2.80 1.13; H7 -3.20 -1.32 2.40; H8 -2.88 -3.05 2.68; C9 1.24 1.85 3.19; H10 1.65 2.62 2.55; C11 1.87 0.60 3.53; H12 2.83 0.25 3.17; C13 0.99 -0.13 4.39; H14 1.19 -1.10 4.84; C15 -0.20 0.66 4.55; H16 -1.08 0.40 5.12; C17 -0.03 1.88 3.82; H18 -0.76 2.67 3.74; C19 1.20 -1.35 1.45; O20 2.19 -1.94 2.00; C21 -1.94 0.72 1.88; O22 -2.79 1.10 2.65; Ru(s) 1.29 0.39 -0.02; Ru(s) -1.43 0.39 0.05; Ru(s) -2.75 -2.02 -0.02; Ru(s) -1.39 -4.35 -0.10; Ru(s) 2.69 -2.01 -0.10; Ru(s) -0.06 -2.01 -0.01; H(l) -1.97 3.72 2.51; H(l) -4.96 -2.32 2.55; H(l) 2.99 4.52 2.55"}}, "notes": ["In RPBE the reactant lies above the free molecule at this structure, so barriers and rates from that state mean little there."], "run_times": ["a search for a fragment's layers with the learned potential PET-MAD (180 atoms): 3,117 s on 16 vCPUs (AMD EPYC).", "anneals by molecular dynamics, and relaxations with a learned potential, and not DFT (130 atoms): 112 s on one shared H100.", "relaxations with a learned potential, and not DFT (130 atoms): 1 s on one shared H100.", "rev-vdW-DF2 relaxation of a slab in our DFT code, 4 runs (130 atoms): 353 to 556 s each on 16 vCPUs (AMD EPYC).", "rev-vdW-DF2 single point on a slab in our DFT code, with a search for lower electronic states, 3 runs (130 to 152 atoms): 96 to 1,414 s each on 16 vCPUs (AMD EPYC, Intel Xeon).", "a search for a fragment's poses with the learned potential PET-MAD (122 atoms): 853 s on 16 vCPUs (AMD EPYC).", "a search for a step's saddles with the learned potential PET-MAD, 2 runs (122 to 152 atoms): 1,455 to 3,156 s each on 16 vCPUs (AMD EPYC, Intel Xeon).", "a search for a fragment's poses among spectators with the learned potential PET-MAD (152 atoms): 1,882 s on 16 vCPUs (AMD EPYC).", "rev-vdW-DF2 search for a saddle and its ends in our DFT code, with the learned potential PET-MAD choosing the steps (152 atoms): 4,236 s on 16 vCPUs (AMD EPYC).", "r²SCAN+rVV10 single point on a slab in our DFT code, with a search for lower electronic states, 2 runs (130 to 152 atoms): 556 to 1,153 s each on 16 vCPUs (Intel Xeon).", "optB88-vdW single point on a slab in our DFT code, with a search for lower electronic states, 2 runs (130 to 152 atoms): 99 to 184 s each on 16 vCPUs (AMD EPYC).", "RPBE single point on a slab in our DFT code, with a search for lower electronic states, 2 runs (130 to 152 atoms): 92 to 148 s each on 16 vCPUs (AMD EPYC).", "rev-vdW-DF2 force constants of an adsorbate by finite differences in our DFT code, 4 runs (152 atoms): 1,423 to 2,343 s each on 16 vCPUs (AMD EPYC, Intel Xeon)."]}